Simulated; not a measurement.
{"formula": "LiI", "space_group": "Fm-3m", "property": "relaxed structure and ground state", "method": {"name": "BEEF-vdW", "program": "VASP 6.6.1", "in_general": "The crystal is relaxed with density functional theory in VASP, a plane-wave PAW code, using BEEF-vdW, a nonlocal van der Waals functional that was trained on molecules, solids and surfaces, with spin. DFT starts from a learned potential's guess (PET-MAD or PET-OMat) where that lies near the starting structure, and from the starting structure too where the guess goes far. A few collinear magnetic orders are tried wherever a moment survives, and the relaxation keeps the starting symmetry unless such an order lowers it. All this is at 0 K, for perfectly ordered crystals, without zero-point energy, spin–orbit coupling or a Hubbard U. VASP gives the energies, forces and stresses, and our own optimiser moves the atoms and the cell, with the stress corrected for the finite cutoff.", "caveats": ["Spin–orbit coupling, which is left out, may narrow this gap. In our tests on 207 iodides, pooled over methods from PBE and r²SCAN to hybrids and G₀W₀, it took 0.2 eV off the gap in the median, and up to 0.5."]}, "values": {"volume_Å3_per_atom": 27.62, "density_g_per_cm3": 4.02, "formation_energy_eV_per_atom": -1.216, "band_gap_eV": 4.35, "least_direct_gap_eV": 4.36, "magnetic_order": "none"}, "structure": {"cell": {"a": 6.046}, "sites": [["Li", "4a", 0, 0, 0], ["I", "4b", 0.5, 0.5, 0.5]], "relaxed_in": "BEEF-vdW", "starting_structure": "a measured one from the Crystallography Open Database", "before_relaxation": {"space_group": "Fm-3m", "cell": {"a": 6}, "sites": [["Li", "4a", 0, 0, 0], ["I", "4b", 0.5, 0.5, 0.5]]}}, "measured": ["Measured at an unlisted temperature: a = 6.000 Å (Wyckoff, Crystal Structures, volume 1, 1963; COD 9008669). The relaxed volume is 2.3% larger."], "notes_on_the_results": {"notes": ["Relaxed LiI: space group Fm-3m, 2 atoms in the primitive cell, 27.62 Å³ per atom, 4.02 g/cm³", "Neighbours: Li has 6 I at 3.02 Å [LiI₆ octahedron]. I has 6 Li at 3.02 Å.", "Formation energy: −1.216 eV per atom, from bcc Li (space group Im-3m) and solid I₂ (space group Cmce).", "Magnetism: no moments survive from a start with parallel spins.", "Band gap (BEEF-vdW): 4.35 eV, indirect, from a point near k = (0.17, 0.17, 0) to Γ. At their nearest, the two edges' k-points lie 0.24 Å⁻¹ apart. The least direct gap is 4.36 eV, at Γ. Spin–orbit coupling, which is left out, may narrow this gap. In our tests on 207 iodides, pooled over methods from PBE and r²SCAN to hybrids and G₀W₀, it took 0.2 eV off the gap in the median, and up to 0.5. Here k is in the reciprocal axes of the conventional cell."]}, "run_times": {"this_calculation": ["VASP, BEEF-vdW single point, 2 runs (2 atoms): 10 s (5×5×5 k-mesh, spin-polarised, light settings) and 14 s (7×7×7 k-mesh) on 16 vCPUs.", "The learned potential PET-OMat, finite-difference Hessian to precondition DFT's relaxation (2 atoms): 8 s on 4 vCPUs (Intel Xeon).", "VASP, BEEF-vdW relaxation (2 atoms, 5×5×5 k-mesh, 2 steps): 42 s on 16 vCPUs (AMD EPYC).", "VASP, BEEF-vdW single point with band energies (2 atoms, 6×6×6 k-mesh, bands at 56 k-points): 62 s on 16 vCPUs (AMD EPYC).", "Together these used 35 vCPU-minutes."]}}